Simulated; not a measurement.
{"formula": "EuIrP", "space_group": "P2_13", "property": "electric field gradients and quadrupole couplings", "method": {"name": "r²SCAN", "program": "dft", "known_error": "These runs use the DFT code's usual PAW data, as the ground state did."}, "notes": ["The gradients are for atoms at rest. Vzz is the tensor's principal value of largest size. A coupling is the size of eQVzz/h, for the isotope's tabulated quadrupole moment Q (Stone, IAEA, INDC(NDS)-0833, 2021).", "Spin–orbit coupling is left out, which can move the gradients at and beside Eu and Ir. In our tests it moved some heavy elements' by next to nothing, and Bi's in Bi₂Se₃ by over half.", "We haven't compared a gradient at Eu with measurement, so the known error doesn't cover it.", "The gradients are those of the magnetic state, whose order, uneven filling of the orbitals or slight distortion can give a site a gradient or an asymmetry that the structure's symmetry forbids. Where it makes a site's atoms differ, the largest is given. An NQR line leaves out the hyperfine field of that order, which would split it.", "The remaining notes are on the crystal's structure and ground state.", "r²SCAN puts Eu's filled 4f levels too high, which narrows the gap of a compound of divalent Eu or closes it, and its volume can be 5% too small. It also binds trivalent Eu too weakly, by about 0.6 eV for each Eu atom beyond its usual error, in our test against measurement.", "r²SCAN can choose the wrong magnetic order in a metal."], "caution": "Some of these results are doubtful; see the notes after them.", "structure": {"cell": {"a": 6.252}, "sites": [["Eu", "4a", 0.1114, 0.1114, 0.1114], ["Ir", "4a", 0.4147, 0.4147, 0.4147], ["P", "4a", 0.8323, 0.8323, 0.8323]], "relaxed_in": "r²SCAN", "starting_structure": "a calculated one from the Materials Project"}, "values": {"sites": {"Eu": {"Vzz_1e21_V_per_m2": -0.31, "asymmetry": 0.0, "isotope": "151Eu", "quadrupole_coupling_size_MHz": 6.77, "highest_NQR_line_MHz": 2.03}, "Ir": {"Vzz_1e21_V_per_m2": 34.2, "asymmetry": 0.0, "Vzz_axis": "along ⟨111⟩", "isotope": "191Ir", "quadrupole_coupling_size_MHz": 674, "highest_NQR_line_MHz": 337}, "P": {"Vzz_1e21_V_per_m2": 2.21, "asymmetry": 0.0}}}, "ground_state": {"method": "r²SCAN", "program": "dft", "energy_above_hull_meV_per_atom": 0, "magnetic_order": "ferromagnetic", "kind_of_order_is_decided_in_this_method": false}, "notes_on_the_results": {"notes": ["Among the atoms of Ir, Vzz lies along 4 different directions.", "By Löwdin's projections in the DFT code, Ir's d orbitals hold 8.13 electrons, and dxy + dx²−y² − (dxz + dyz)/2 − dz² is −0.36, with z along the axis of Vzz. These counts move charge from anions to cations, so they compare only between sites with like neighbours, and to about 0.03 electron. A positive imbalance makes Vzz more positive, but uneven p orbitals, which aren't counted, often outweigh it.", "The gradient at Ir is less sure than the known error says.", "At Eu and P, a coarser mesh of k-points may change the gradient by up to a quarter, or by 0.04 × 10²¹ V/m² where it is small.", "The remaining notes are on the crystal's structure and ground state.", "The magnetic order is undecided, since the lowest states are too close to rank with confidence."]}, "run_times": {"this_property": ["r²SCAN single point with electric field gradients (12 atoms, 864 k-points, spin-polarised): 7.4 min on 4 vCPUs (Intel Xeon).", "r²SCAN single point with electric field gradients on a coarser k-mesh as a check (12 atoms, 432 k-points, spin-polarised): 2.1 min on 4 vCPUs (Intel Xeon).", "r²SCAN single point (12 atoms, 432 k-points, spin-polarised): 47 s on 16 vCPUs (AMD EPYC).", "Together these used 50 vCPU-minutes."]}}